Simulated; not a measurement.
{"formula": "ZrCu3Ga", "space_group": "P2_1/m", "property": "orbital make-up of the electronic states", "method": {"name": "r²SCAN, with Löwdin's projections of the states", "program": "our DFT code", "known_error": "In our tests on 61 crystals, our DFT code and VASP agreed within 0.05 eV on a centre and 1 point on a share nine times in ten, but another choice of orbitals often changes a share by 10 to 60% of itself, and typically moves a centre by 0.1 eV, or by 0.3 for an early metal's d and 0.7 for a metal's p."}, "notes": ["Our DFT code projects the states on free atoms' orbitals, made orthogonal by Löwdin's method, and our own script averages over energy, so counts and shares are approximate.", "A shell's centre is the mean energy of the middle 80% of its filled states, over all its element's atoms, and its marks are the means around their 10% and 90% points. Its count includes its share of the bonds, so a formally empty shell has one too.", "Energies are from the Fermi level, and states are counted down to −12 eV, or −17 for Zr 4d, Ga 4s and Ga 4p. A shell may have gaps between its marks, so its centre is a mean and needn't be a level. Weight in a distant band can pull a mark far out, and the centre too.", "Densities of states are of both spins, and are converged to about 5%, except beside narrow peaks and in dips. Those at the Fermi level are averaged over about 0.1 eV, so beside a steep edge they take in its tail.", "The rest of the states lies in shells that aren't named, such as most elements' outer s, or in no orbital, as between the atoms. Most metals' empty p shells aren't projected on, so their neighbours' counts and shares take in part of that weight."], "values": {"filled_shells": {"Zr 4d": {"electrons_per_atom": 3.2, "centre_eV": -2.29, "lower_mark_eV": -5.4, "upper_mark_eV": -0.3}, "Cu 3d": {"electrons_per_atom": 9.7, "centre_eV": -3.51, "lower_mark_eV": -4.6, "upper_mark_eV": -2.4}, "Ga 4s": {"electrons_per_atom": 1.2, "centre_eV": -7.12, "lower_mark_eV": -9.8, "upper_mark_eV": -1.9}, "Ga 4p": {"electrons_per_atom": 2.7, "centre_eV": -3.6, "lower_mark_eV": -7.2, "upper_mark_eV": -0.7}}, "states_at_the_fermi_level_per_eV_per_atom": 0.48, "mean_states_per_eV_per_atom_in_ranges_from_the_fermi_level": {"−1.5 to 0 eV": 0.5, "−0.3 to 0 eV": 0.46, "0 to 0.3 eV": 0.49, "0 to 1.5 eV": 0.48}, "shares_at_the_fermi_level_percent": {"Zr 4d": 52, "Cu 3d": 15, "Ga 4p": 14, "Ga 4s": 2, "the rest": 16}, "states_at_the_fermi_level_per_eV_per_atom_of_its_element": {"Zr 4d": 1.25, "Cu 3d": 0.12, "Ga 4s": 0.049, "Ga 4p": 0.34}}, "structure": {"cell": {"a": 5.707, "b": 4.077, "c": 6.609, "beta": 110.54}, "sites": [["Zr", "2e", 0.1697, 0.25, 0.1973], ["Cu", "2e", 0.1651, 0.25, 0.7758], ["Cu", "2e", 0.4992, 0.25, 0.6239], ["Cu", "2e", 0.636, 0.25, 0.021], ["Ga", "2e", 0.7937, 0.25, 0.4333]], "relaxed_in": "r²SCAN", "starting_structure": "a calculated one from the Alexandria database"}, "ground_state": {"method": "r²SCAN", "program": "our DFT code", "energy_above_hull_meV_per_atom": 97, "magnetic_order": "none"}, "notes_on_the_results": {"notes": ["Within 1.5 eV of the Fermi level the density of states, per eV and atom and averaged over about 0.1 eV, is highest (0.60) at +0.75 eV. Within 1.5 eV of the Fermi level it is lowest (0.27) at the upper end of that range."]}, "run_times": {"this_property": ["Our DFT code, r²SCAN single point with density of states (10 atoms, 378 k-points, 2,112-point k-mesh for the density of states): 81 s on 16 vCPUs (Intel Xeon)."]}}